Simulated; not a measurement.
{"series": "Responses to fields and strains: Wurtzites with 2 Gd on cation sites, in a cell of 48 formula units, stress-free", "what_changes": "the host", "about": "These values are gathered from the members' own records, and the series may have further members that aren't given here. A pair of members is compared in the methods that have both. The methods disagree on it if two put it in opposite orders, each by more than any stated margin, and it's otherwise too close to tell if one is within that margin. Signs are counted likewise. A percentage is null where the mean size is within the margin. Agreement between methods doesn't show that they're right.", "quantities": [{"quantity": "the wurtzite phase's static permittivity along c", "methods_and_checks": [{"for": ["AlN", "Al0.75Sc0.25N", "Al0.67Sc0.33N", "Al0.83Sc0.17N"], "about": "DFT, for one domain at 0 K, from structures that the learned potential PET-MAD proposed. Each functional has its own relaxations. Against measurements, the static permittivity of stress-free cells in r²SCAN+rVV10 had errors of −35 to +15% (9 values) in AlN and its alloys."}, {"for": ["GaN", "Ga0.75Sc0.25N"], "about": "DFT, for one domain at 0 K, from structures that the learned potential PET-MAD proposed. Each functional has its own relaxations. Against measurements, the static permittivity of stress-free cells in r²SCAN+rVV10 had errors of +0 to +1% (2 values) in GaN."}], "members": [{"member": "AlN", "r²SCAN+rVV10": 9.67, "r²SCAN": 9.7, "PBEsol": 10.34, "LDA": 10.07, "HSE06": 9.66}, {"member": "GaN", "r²SCAN+rVV10": 10.99, "r²SCAN": 11.08, "PBEsol": 11.65, "LDA": 11.17, "HSE06": 10.72}, {"member": "Al0.75Sc0.25N", "r²SCAN+rVV10": 12.48, "r²SCAN": 12.52, "PBEsol": 13.35, "LDA": 13.12, "HSE06": 12.39}, {"member": "Al0.67Sc0.33N", "r²SCAN+rVV10": 13.61, "r²SCAN": 13.58, "PBEsol": 14.68, "LDA": 14.52, "HSE06": 13.45}, {"member": "Al0.83Sc0.17N", "r²SCAN+rVV10": 11.27, "r²SCAN": 11.31, "PBEsol": 12.04, "LDA": 11.8, "HSE06": 11.2}, {"member": "Ga0.75Sc0.25N", "r²SCAN+rVV10": 13.11, "r²SCAN": 13.16, "PBEsol": 13.86, "LDA": 13.51, "HSE06": 12.7}], "agreement": {"margin": 0.05, "all methods": {"on_each_member's_sign": {"agree": 6, "disagree": 0}, "on_each_pair's_order": {"agree": 15, "disagree": 0}}, "r²SCAN against r²SCAN+rVV10": {"on_each_member's_sign": {"agree": 6, "disagree": 0}, "on_each_pair's_order": {"agree": 15, "disagree": 0}, "mean_difference": 0.0367, "mean_absolute_difference_as_percent_of_the_mean_size": 0.4, "mean_absolute_difference_in_changes_between_members_as_percent_of_their_mean_size": 2.4}, "PBEsol against r²SCAN+rVV10": {"on_each_member's_sign": {"agree": 6, "disagree": 0}, "on_each_pair's_order": {"agree": 15, "disagree": 0}, "mean_difference": 0.798, "mean_absolute_difference_as_percent_of_the_mean_size": 6.7, "mean_absolute_difference_in_changes_between_members_as_percent_of_their_mean_size": 9.8}, "LDA against r²SCAN+rVV10": {"on_each_member's_sign": {"agree": 6, "disagree": 0}, "on_each_pair's_order": {"agree": 15, "disagree": 0}, "mean_difference": 0.51, "mean_absolute_difference_as_percent_of_the_mean_size": 4.3, "mean_absolute_difference_in_changes_between_members_as_percent_of_their_mean_size": 16.5}, "HSE06 against r²SCAN+rVV10": {"on_each_member's_sign": {"agree": 6, "disagree": 0}, "on_each_pair's_order": {"agree": 15, "disagree": 0}, "mean_difference": -0.168, "mean_absolute_difference_as_percent_of_the_mean_size": 1.4, "mean_absolute_difference_in_changes_between_members_as_percent_of_their_mean_size": 9.8}}}, {"quantity": "the wurtzite phase's e33, in C/m²", "methods_and_checks": [{"for": ["AlN", "Al0.75Sc0.25N", "Al0.67Sc0.33N", "Al0.83Sc0.17N"], "about": "DFT, for one domain at 0 K, from structures that the learned potential PET-MAD proposed. Each functional has its own relaxations. Against measurements, the constants e of stress-free cells in r²SCAN+rVV10 had errors of −13 to +24% (14 values) in AlN and its alloys."}, {"for": ["GaN", "Ga0.75Sc0.25N"], "about": "DFT, for one domain at 0 K, from structures that the learned potential PET-MAD proposed. Each functional has its own relaxations. This quantity wasn't checked against measurements in GaN."}], "members": [{"member": "AlN", "r²SCAN+rVV10": 1.54, "r²SCAN": 1.5, "PBEsol": 1.62, "LDA": 1.69, "HSE06": 1.57}, {"member": "GaN", "r²SCAN+rVV10": 0.88, "r²SCAN": 0.81, "PBEsol": 0.84, "LDA": 0.9, "HSE06": 0.86}, {"member": "Al0.75Sc0.25N", "r²SCAN+rVV10": 2.19, "r²SCAN": 2.11, "PBEsol": 2.32, "LDA": 2.44, "HSE06": 2.21}, {"member": "Al0.67Sc0.33N", "r²SCAN+rVV10": 2.58, "r²SCAN": 2.47, "PBEsol": 2.76, "LDA": 2.93, "HSE06": 2.59}, {"member": "Al0.83Sc0.17N", "r²SCAN+rVV10": 1.91, "r²SCAN": 1.84, "PBEsol": 2.01, "LDA": 2.11, "HSE06": 1.93}, {"member": "Ga0.75Sc0.25N", "r²SCAN+rVV10": 1.67, "r²SCAN": 1.57, "PBEsol": 1.65, "LDA": 1.76, "HSE06": 1.6}], "agreement": {"margin": 0.015, "all methods": {"on_each_member's_sign": {"agree": 6, "disagree": 0}, "on_each_pair's_order": {"agree": 15, "disagree": 0}}, "r²SCAN against r²SCAN+rVV10": {"on_each_member's_sign": {"agree": 6, "disagree": 0}, "on_each_pair's_order": {"agree": 15, "disagree": 0}, "mean_difference": -0.0783, "mean_absolute_difference_as_percent_of_the_mean_size": 4.4, "mean_absolute_difference_in_changes_between_members_as_percent_of_their_mean_size": 4.2}, "PBEsol against r²SCAN+rVV10": {"on_each_member's_sign": {"agree": 6, "disagree": 0}, "on_each_pair's_order": {"agree": 15, "disagree": 0}, "mean_difference": 0.0717, "mean_absolute_difference_as_percent_of_the_mean_size": 5.1, "mean_absolute_difference_in_changes_between_members_as_percent_of_their_mean_size": 14.7}, "LDA against r²SCAN+rVV10": {"on_each_member's_sign": {"agree": 6, "disagree": 0}, "on_each_pair's_order": {"agree": 15, "disagree": 0}, "mean_difference": 0.177, "mean_absolute_difference_as_percent_of_the_mean_size": 9.8, "mean_absolute_difference_in_changes_between_members_as_percent_of_their_mean_size": 20.4}, "HSE06 against r²SCAN+rVV10": {"on_each_member's_sign": {"agree": 6, "disagree": 0}, "on_each_pair's_order": {"agree": 15, "disagree": 0}, "mean_difference": -0.00167, "mean_absolute_difference_as_percent_of_the_mean_size": 1.6, "mean_absolute_difference_in_changes_between_members_as_percent_of_their_mean_size": 5.9}}}, {"quantity": "the wurtzite phase's d33 with its plane clamped, in pm/V", "methods_and_checks": [{"for": ["AlN", "Al0.75Sc0.25N", "Al0.67Sc0.33N", "Al0.83Sc0.17N"], "about": "DFT, for one domain at 0 K, from structures that the learned potential PET-MAD proposed. Each functional has its own relaxations. Against measurements, the constants d of stress-free cells in r²SCAN+rVV10 had errors of −22 to +28% (9 values) in AlN and its alloys."}, {"for": ["GaN", "Ga0.75Sc0.25N"], "about": "DFT, for one domain at 0 K, from structures that the learned potential PET-MAD proposed. Each functional has its own relaxations. This quantity wasn't checked against measurements in GaN."}], "members": [{"member": "AlN", "r²SCAN+rVV10": 4.3, "r²SCAN": 4.18, "PBEsol": 4.93, "LDA": 4.9, "HSE06": 4.42}, {"member": "GaN", "r²SCAN+rVV10": 2.37, "r²SCAN": 2.22, "PBEsol": 2.41, "LDA": 2.42, "HSE06": 2.34}, {"member": "Al0.75Sc0.25N", "r²SCAN+rVV10": 8.95, "r²SCAN": 8.61, "PBEsol": 10.57, "LDA": 10.77, "HSE06": 9.17}, {"member": "Al0.67Sc0.33N", "r²SCAN+rVV10": 12.98, "r²SCAN": 12.2, "PBEsol": 15.76, "LDA": 16.44, "HSE06": 13.09}, {"member": "Al0.83Sc0.17N", "r²SCAN+rVV10": 6.9, "r²SCAN": 6.63, "PBEsol": 7.98, "LDA": 8.1, "HSE06": 7.06}, {"member": "Ga0.75Sc0.25N", "r²SCAN+rVV10": 6.76, "r²SCAN": 6.35, "PBEsol": 7.06, "LDA": 7.19, "HSE06": 6.38}], "agreement": {"margin": 0.05, "all methods": {"on_each_member's_sign": {"agree": 6, "disagree": 0}, "on_each_pair's_order": {"agree": 15, "disagree": 0}}, "r²SCAN against r²SCAN+rVV10": {"on_each_member's_sign": {"agree": 6, "disagree": 0}, "on_each_pair's_order": {"agree": 15, "disagree": 0}, "mean_difference": -0.345, "mean_absolute_difference_as_percent_of_the_mean_size": 4.9, "mean_absolute_difference_in_changes_between_members_as_percent_of_their_mean_size": 6.2}, "PBEsol against r²SCAN+rVV10": {"on_each_member's_sign": {"agree": 6, "disagree": 0}, "on_each_pair's_order": {"agree": 15, "disagree": 0}, "mean_difference": 1.07, "mean_absolute_difference_as_percent_of_the_mean_size": 15.3, "mean_absolute_difference_in_changes_between_members_as_percent_of_their_mean_size": 27.0}, "LDA against r²SCAN+rVV10": {"on_each_member's_sign": {"agree": 6, "disagree": 0}, "on_each_pair's_order": {"agree": 15, "disagree": 0}, "mean_difference": 1.26, "mean_absolute_difference_as_percent_of_the_mean_size": 17.9, "mean_absolute_difference_in_changes_between_members_as_percent_of_their_mean_size": 32.5}, "HSE06 against r²SCAN+rVV10": {"on_each_member's_sign": {"agree": 6, "disagree": 0}, "on_each_pair's_order": {"agree": 15, "disagree": 0}, "mean_difference": 0.0333, "mean_absolute_difference_as_percent_of_the_mean_size": 2.4, "mean_absolute_difference_in_changes_between_members_as_percent_of_their_mean_size": 5.3}}}, {"quantity": "the wurtzite phase's thickness coupling kt², in %", "methods_and_checks": [{"for": ["AlN", "Al0.75Sc0.25N", "Al0.67Sc0.33N", "Al0.83Sc0.17N"], "about": "DFT, for one domain at 0 K, from structures that the learned potential PET-MAD proposed. Each functional has its own relaxations. Against measurements, the coupling of stress-free cells in r²SCAN+rVV10 had errors of −4 to +94% (7 values) in AlN and its alloys."}, {"for": ["GaN", "Ga0.75Sc0.25N"], "about": "DFT, for one domain at 0 K, from structures that the learned potential PET-MAD proposed. Each functional has its own relaxations. This quantity wasn't checked against measurements in GaN."}], "members": [{"member": "AlN", "r²SCAN+rVV10": 7.2, "r²SCAN": 6.8, "PBEsol": 8.0, "LDA": 8.5, "HSE06": 7.5}, {"member": "GaN", "r²SCAN+rVV10": 2.1, "r²SCAN": 1.8, "PBEsol": 1.9, "LDA": 2.2, "HSE06": 2.1}, {"member": "Al0.75Sc0.25N", "r²SCAN+rVV10": 15.0, "r²SCAN": 14.1, "PBEsol": 17.2, "LDA": 18.4, "HSE06": 15.6}, {"member": "Al0.67Sc0.33N", "r²SCAN+rVV10": 21.8, "r²SCAN": 20.0, "PBEsol": 25.1, "LDA": 27.2, "HSE06": 22.1}, {"member": "Al0.83Sc0.17N", "r²SCAN+rVV10": 11.7, "r²SCAN": 10.9, "PBEsol": 13.1, "LDA": 14.1, "HSE06": 12.1}, {"member": "Ga0.75Sc0.25N", "r²SCAN+rVV10": 8.9, "r²SCAN": 7.9, "PBEsol": 8.7, "LDA": 9.6, "HSE06": 8.3}], "agreement": {"margin": 0.15, "all methods": {"on_each_member's_sign": {"agree": 6, "disagree": 0}, "on_each_pair's_order": {"agree": 15, "disagree": 0}}, "r²SCAN against r²SCAN+rVV10": {"on_each_member's_sign": {"agree": 6, "disagree": 0}, "on_each_pair's_order": {"agree": 15, "disagree": 0}, "mean_difference": -0.867, "mean_absolute_difference_as_percent_of_the_mean_size": 7.8, "mean_absolute_difference_in_changes_between_members_as_percent_of_their_mean_size": 7.5}, "PBEsol against r²SCAN+rVV10": {"on_each_member's_sign": {"agree": 6, "disagree": 0}, "on_each_pair's_order": {"agree": 15, "disagree": 0}, "mean_difference": 1.22, "mean_absolute_difference_as_percent_of_the_mean_size": 12.1, "mean_absolute_difference_in_changes_between_members_as_percent_of_their_mean_size": 20.3}, "LDA against r²SCAN+rVV10": {"on_each_member's_sign": {"agree": 6, "disagree": 0}, "on_each_pair's_order": {"agree": 15, "disagree": 0}, "mean_difference": 2.22, "mean_absolute_difference_as_percent_of_the_mean_size": 19.9, "mean_absolute_difference_in_changes_between_members_as_percent_of_their_mean_size": 28.6}, "HSE06 against r²SCAN+rVV10": {"on_each_member's_sign": {"agree": 6, "disagree": 0}, "on_each_pair's_order": {"agree": 15, "disagree": 0}, "mean_difference": 0.167, "mean_absolute_difference_as_percent_of_the_mean_size": 3.3, "mean_absolute_difference_in_changes_between_members_as_percent_of_their_mean_size": 5.8}}}, {"quantity": "the wurtzite phase's C33, in GPa", "methods_and_checks": [{"for": ["AlN", "Al0.75Sc0.25N", "Al0.67Sc0.33N", "Al0.83Sc0.17N"], "about": "DFT, for one domain at 0 K, from structures that the learned potential PET-MAD proposed. Each functional has its own relaxations. Against measurements, the stiffness of stress-free cells in r²SCAN+rVV10 had errors of −16 to +14% (19 values) in AlN and its alloys."}, {"for": ["GaN", "Ga0.75Sc0.25N"], "about": "DFT, for one domain at 0 K, from structures that the learned potential PET-MAD proposed. Each functional has its own relaxations. Against measurements, the stiffness of stress-free cells in r²SCAN+rVV10 had errors of −2 to +5% (5 values) in GaN."}], "members": [{"member": "AlN", "r²SCAN+rVV10": 358.0, "r²SCAN": 358.0, "PBEsol": 329.0, "LDA": 345.0, "HSE06": 355.0}, {"member": "GaN", "r²SCAN+rVV10": 369.0, "r²SCAN": 365.0, "PBEsol": 348.0, "LDA": 372.0, "HSE06": 367.0}, {"member": "Al0.75Sc0.25N", "r²SCAN+rVV10": 244.0, "r²SCAN": 245.0, "PBEsol": 220.0, "LDA": 226.0, "HSE06": 241.0}, {"member": "Al0.67Sc0.33N", "r²SCAN+rVV10": 199.0, "r²SCAN": 202.0, "PBEsol": 175.0, "LDA": 178.0, "HSE06": 197.0}, {"member": "Al0.83Sc0.17N", "r²SCAN+rVV10": 277.0, "r²SCAN": 278.0, "PBEsol": 252.0, "LDA": 261.0, "HSE06": 274.0}, {"member": "Ga0.75Sc0.25N", "r²SCAN+rVV10": 248.0, "r²SCAN": 248.0, "PBEsol": 234.0, "LDA": 246.0, "HSE06": 251.0}], "agreement": {"margin": 1.5, "all methods": {"on_each_member's_sign": {"agree": 6, "disagree": 0}, "on_each_pair's_order": {"agree": 15, "disagree": 0}}, "r²SCAN against r²SCAN+rVV10": {"on_each_member's_sign": {"agree": 6, "disagree": 0}, "on_each_pair's_order": {"agree": 15, "disagree": 0}, "mean_difference": 0.167, "mean_absolute_difference_as_percent_of_the_mean_size": 0.5, "mean_absolute_difference_in_changes_between_members_as_percent_of_their_mean_size": 3.2}, "PBEsol against r²SCAN+rVV10": {"on_each_member's_sign": {"agree": 6, "disagree": 0}, "on_each_pair's_order": {"agree": 15, "disagree": 0}, "mean_difference": -22.8, "mean_absolute_difference_as_percent_of_the_mean_size": 8.1, "mean_absolute_difference_in_changes_between_members_as_percent_of_their_mean_size": 7.1}, "LDA against r²SCAN+rVV10": {"on_each_member's_sign": {"agree": 6, "disagree": 0}, "on_each_pair's_order": {"agree": 15, "disagree": 0}, "mean_difference": -11.2, "mean_absolute_difference_as_percent_of_the_mean_size": 4.3, "mean_absolute_difference_in_changes_between_members_as_percent_of_their_mean_size": 14.0}, "HSE06 against r²SCAN+rVV10": {"on_each_member's_sign": {"agree": 6, "disagree": 0}, "on_each_pair's_order": {"agree": 15, "disagree": 0}, "mean_difference": -1.67, "mean_absolute_difference_as_percent_of_the_mean_size": 0.9, "mean_absolute_difference_in_changes_between_members_as_percent_of_their_mean_size": 2.8}}}]}